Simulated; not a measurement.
{"formula": "Fr5OsO6", "space_group": "C2/m", "property": "band gap", "method": {"name": "HSE06, without phonons or spin–orbit coupling", "program": "dft", "known_error": "In our one test on a magnet of a 4d or 5d metal HSE06's gap was about 2 eV wider than the measured one, and in 44 magnetic insulators of 3d metals it missed by 0.7 eV on average."}, "notes": ["The least direct gap is taken within one spin.", "HSE06's band edges were sought on its k-mesh, at points where the ground state's bands lie at or near their edges, and where its own levels pointed to a narrower gap. So a place that symmetry doesn't fix is usually taken from those bands, and is only rough.", "Spin–orbit coupling, which is left out, may change this gap.", "An atomic sphere holds only a third to three quarters of a 4d or 5d ion's spin.", "Coordinates of k are in the reciprocal axes of the conventional cell.", "The remaining notes are on the crystal's structure and ground state.", "Nearly all the compounds of Fr from which the hull is built are copies of like elements' compounds, so a missing competing phase is likelier than usual.", "The magnetic orders were compared without spin–orbit coupling, which is strong on Os, and can change which is lowest.", "r²SCAN can choose the wrong magnetic order, or give one to a crystal that really has none."], "caution": "Some of these results are doubtful; see the notes after them.", "structure": {"cell": {"a": 7.086, "b": 12.4, "c": 6.827, "beta": 109.81}, "sites": [["Fr", "2a", 0, 0, 0], ["Fr", "4g", 0, 0.34, 0], ["Fr", "4h", 0, 0.1679, 0.5], ["Os", "2d", 0, 0.5, 0.5], ["O", "4i", 0.3376, 0, 0.6796], ["O", "8j", 0.1666, 0.3922, 0.6692]], "relaxed_in": "r²SCAN", "starting_structure": "a guess, made by putting other elements into another crystal's structure, with its cell estimated from like compounds, by learned potentials and a fit to DFT's volumes"}, "values": {"band_gap_eV": 1.23, "gap_type": "indirect", "valence_top_at": "zone-boundary point k = (0.5, 0.5, 0)", "conduction_bottom_at": "zone-boundary point k = (0, 1, 0)", "least_direct_gap_eV": 1.32, "least_direct_gap_at": "near k = (0.08, 0.98, −0.09)", "band_gap_with_spin_orbit_eV": null, "sizes_of_the_largest_moments_within_atomic_spheres_μB": {"Os": 0.42}}, "ground_state": {"method": "r²SCAN", "program": "dft", "energy_above_hull_meV_per_atom": 11, "band_gap_eV": 0.13, "band_gap_with_spin_orbit_eV": 0.14, "magnetic_order": "ferromagnetic"}, "notes_on_the_results": {"notes": ["Both edges belong to the majority spin.", "HSE06 can hold up moments and open a false gap in a compound of a 4d or 5d metal that is really a metal, as many ruthenates and molybdates are.", "HSE06 with spin–orbit coupling isn't set up here for magnets. The change that the coupling makes in r²SCAN would leave a gap of 1.24 eV, but what it does to this partly filled shell there needn't hold in HSE06.", "The remaining notes are on the crystal's structure and ground state.", "A distortion to a lower symmetry strains the crystal by up to 0.6% and shifts atoms by up to 0.02 Å, which is averaged out in the structure that is given."]}, "run_times": {"this_property": ["HSE06 single point with band energies, 4 runs (12 atoms, 3×3×3 k-mesh, spin-polarised): from 37 s (bands at 15 k-points) to 70 s (bands at 14 k-points) on 32 vCPUs (Intel Xeon), summing to 3.1 min."]}}